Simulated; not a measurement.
{"formula": "YCoO3", "space_group": "Pnma", "property": "dielectric response", "method": {"name": "r²SCAN+U (U = 2.3 eV on Co) perturbation theory, at 0 K", "program": "dft", "known_error": "In our tests against measurements, in r²SCAN without a U, electronic permittivities over 5, in transition metals' compounds, were typically 16% too high (12 crystals), and static ones under 20 in those compounds were 13% off (10, mostly measured at room temperature)."}, "notes": ["The indices and the reflectance, at normal incidence, hold well below the gap and above the vibrations, and the polarisability is by Clausius and Mossotti's relation. A single permittivity is a mean over directions, and the single index and the reflectance follow from the mean electronic permittivity. The principal indices are listed lowest first, and the birefringence is their spread.", "Tensors have x along a and y in the plane of a and b, and a Born tensor is that of the atom at its site's listed position, with a row for each direction of the field. An element's sites are numbered in the structure's order.", "The listed frequencies are harmonic, at Γ and transverse, with each degenerate set given once. Stability away from Γ wasn't calculated.", "The remaining notes are on the crystal's structure and ground state.", "A real form can lie above another if it is made at high pressure or temperature. DFT can also misrank two forms, as r²SCAN puts rutile above anatase, and hcp Co above bcc.", "In a compound of low-spin Fe, Co or Ni without moments, the gap in r²SCAN+U can be too wide as well as too narrow."], "caution": "The crystal's structure or ground state is in some doubt; see the notes after the results.", "structure": {"cell": {"a": 5.404, "b": 7.372, "c": 5.145}, "sites": [["Y", "4c", 0.0678, 0.25, 0.4825], ["Co", "4a", 0, 0, 0], ["O", "4c", 0.4737, 0.25, 0.5961], ["O", "8d", 0.2004, 0.5488, 0.6956]], "relaxed_in": "r²SCAN+U (U = 2.3 eV on Co)", "starting_structure": "a calculated one from the Materials Project"}, "values": {"static_permittivity": 15.7, "electronic_permittivity": 6.44, "ionic_permittivity": 9.22, "refractive_index": 2.54, "principal_refractive_indices": [2.517, 2.52, 2.578], "birefringence": 0.06, "reflectance_below_the_gap": 0.189, "electronic_polarisability_Å3_per_formula_unit": 7.89, "static_permittivity_tensor": [[15.2, 0, 0], [0, 15.8, 0], [0, 0, 16.1]], "electronic_permittivity_tensor": [[6.64, 0, 0], [0, 6.34, 0], [0, 0, 6.35]], "born_charges_e": [{"site": "Y", "mean": 3.9, "tensor": [[3.94, 0, 0.19], [0, 3.76, 0], [0.29, 0, 4.0]]}, {"site": "Co", "mean": 2.79, "tensor": [[3.0, -0.17, -0.59], [-0.43, 2.8, -0.71], [0.52, 0.77, 2.56]]}, {"site": "O1", "mean": -2.22, "tensor": [[-1.67, 0, -0.38], [0, -3.17, 0], [-0.31, 0, -1.81]]}, {"site": "O2", "mean": -2.24, "tensor": [[-2.64, 0.07, 0.76], [0.03, -1.69, -0.16], [0.74, -0.22, -2.38]]}], "infrared_active_frequencies_cm-1": [166, 180, 211, 213, 218, 238, 290, 326, 337, 338, 349, 355, 378, 381, 429, 456, 517, 527, 529, 534, 537, 556, 574, 583, 592], "permittivity_that_each_adds": [0.28, 0.01, 0.8, 1.68, 0.91, 0.63, 0.02, 0.45, 0.07, 0.1, 0.56, 0.07, 0.07, 0.03, 1.08, 0.0, 0.38, 0.1, 0.75, 0.12, 0.12, 0.17, 0.1, 0.58, 0.15], "other_optical_frequencies_cm-1": [124, 146, 147, 191, 196, 206, 217, 226, 259, 282, 291, 311, 321, 340, 352, 362, 420, 431, 438, 502, 514, 516, 518, 543, 559, 572, 579, 585, 590, 653, 669, 680], "highest_polar_longitudinal_frequency_cm-1": 693}, "ground_state": {"method": "r²SCAN+U", "program": "dft", "energy_above_hull_meV_per_atom": 17, "magnetic_order": "none"}, "notes_on_the_results": {"notes": ["Of the 9.22 that the ions add to the mean permittivity, 1.68 comes from the vibration at 213 cm⁻¹ (kinetic energy 51% Y, 30% Co and 19% O), 1.08 from that at 429 cm⁻¹ (70% O and 28% Co) and 0.91 from that at 218 cm⁻¹ (53% Co, 31% Y and 16% O). The lowest vibration that adds 0.1 or more is at 166 cm⁻¹ (75% Y and 17% Co), and adds 0.28. The polar vibrations' mean frequency, weighted by what each adds and taken over inverse squares, is 275 cm⁻¹.", "The lowest optical vibration's kinetic energy is 75% Y, 14% O and 12% Co, and the highest one's 100% O.", "The structure's symmetry forbids piezoelectricity.", "The remaining notes are on the crystal's structure and ground state.", "The crystal lies 17 meV per atom above another structure of this formula, one from our own calculations in space group P2_1/m."]}, "run_times": {"this_property": ["r²SCAN+U DFPT Γ-point phonons, permittivity and Born charges with their ground state (20 atoms, 72 k-points, 288-point k-mesh for the field's response in a reduced basis): 9.1 min on 16 vCPUs (AMD EPYC)."]}}